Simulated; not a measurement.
{"formula": "BaNb2O3(AsO4)2", "space_group": "R-3m", "property": "lattice thermal conductivity", "of": {"temperature_K": 300}, "method": {"name": "harmonic phonons by finite displacements in r²SCAN", "program": "Our DFT code for the forces and phonopy 4.13 for the interpolation, with our own scripts for the force constants and sums", "known_error": "In our tests of r²SCAN, 11 of 136 crystals with a measured structure had an imaginary mode, and in 7 crystals whose lowest mode was at 20i to 73i cm⁻¹, VASP's lay within 9 cm⁻¹ of it."}, "notes": ["Wavevectors q are in the reciprocal axes of the conventional cell.", "The remaining notes are on the crystal's structure and ground state.", "The gap in r²SCAN is typically 20 to 30% too narrow, by our tests."], "caution": "Some of these results are doubtful; see the notes after them.", "values": {"conductivity_W_per_m_K": null}, "structure": {"cell": {"a": 5.463, "c": 28.889}, "sites": [["Ba", "3a", 0, 0, 0], ["Nb", "6c", 0, 0, 0.1304], ["As", "6c", 0, 0, 0.3977], ["O", "6c", 0, 0, 0.3406], ["O", "9d", 0.5, 0, 0.5], ["O", "18h", 0.1652, 0.8348, 0.0844]], "relaxed_in": "r²SCAN", "starting_structure": "a calculated one, made by putting other elements into a structure from the Materials Project or the Crystallography Open Database and relaxing it with the learned potential PET-OMat"}, "ground_state": {"method": "r²SCAN", "program": "our DFT code", "energy_above_hull_meV_per_atom": 9, "magnetic_order": "none"}, "notes_on_the_results": {"notes": ["No conductivity was calculated, since the Boltzmann equation needs every phonon to be real.", "There are imaginary modes at 4 of the 4 wavevectors that were calculated. The lowest calculated mode is 79i cm⁻¹ at q = (0, 0, 3/2). It has 100% of its kinetic energy on O, and moves the atoms mostly perpendicular to c. O moves furthest. So the crystal would distort at 0 K, unless zero-point motion prevents it. Heat can make such a structure stable, which harmonic phonons can't show."]}, "run_times": {"this_property": ["Our DFT code, r²SCAN single point (16 atoms, 128 k-points): 16 s on 4 vCPUs (AMD EPYC).", "Our DFT code, r²SCAN single point, 54 runs: from 11 s (16 atoms, 128 k-points) to 32 s (32 atoms, 64 k-points) on 16 vCPUs, summing to 18 min.", "Our DFT code, r²SCAN DFPT permittivity and Born charges with their ground state (16 atoms, 64 k-points, further k-points of its own for the field's response): 16 s on 16 vCPUs (AMD EPYC).", "phonopy, phonon spectrum and thermal properties from given force constants (16 atoms): 4 s on 4 vCPUs (AMD EPYC).", "phonopy, phonon density of states from given force constants (16 atoms): 3 s on 4 vCPUs (AMD EPYC).", "Together these used 5.0 vCPU-hours."]}}